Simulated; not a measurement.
{"formula": "LaMnTeO6", "space_group": "C2/c", "property": "orbital make-up of the electronic states", "method": {"name": "r²SCAN+U (U = 1.7 eV on Mn), with Löwdin's projections of the states", "program": "our DFT code", "known_error": "In our tests on eleven compounds of Cr to Ni, VASP's U, which acts on other orbitals than our DFT code's, gave the d states 1 to 9 points more of the valence edge, in one made the lowest empty state another band's, and moved the d states' centre up by up to 0.4 eV and the anion's p down by up to 0.6 in the five where those were compared, while another choice of orbitals often changes a share by 10 to 60% of itself."}, "notes": ["Our DFT code projects the states on free atoms' orbitals, made orthogonal by Löwdin's method, and our own script averages over energy, so counts and shares are approximate.", "A shell's centre is the mean energy of the middle 80% of its filled states, over all its element's atoms, and its marks are the means around their 10% and 90% points. Its count includes its share of the bonds, so a formally empty shell has one too.", "What a shell has below the lowest energy that is counted, as in the 2s bands of N, O and F, is left out, so its count can be short.", "Energies are from the valence-band top, and states are counted down to −12 eV, or −17 for Te 5s. A shell may have gaps between its marks, so its centre is a mean and needn't be a level. Weight in a distant band can pull a mark far out, and the centre too.", "The U lowers the filled states of the shell that it acts on and raises the empty ones, so these figures depend on its size.", "The shares of the highest filled and the lowest empty state are means over any states that are degenerate with them. Those within 0.3 eV can differ, since a flatter band nearby can outweigh that state.", "The rest of the states lies in shells that aren't named, such as most elements' outer s, or in no orbital, as between the atoms. Most metals' empty p shells aren't projected on, so their neighbours' counts and shares take in part of that weight.", "The d shell of La is wide enough to take in part of the neighbours' states, so its weight in the filled states can be too high.", "The f shell of La is empty in the free atom, so its count is mixed in from other states, and its weight in the filled states depends much on the projection.", "These states are calculated without spin–orbit coupling, which would split Te 5p.", "The remaining notes are on the crystal's structure and ground state.", "In our tests on oxides, the gap in r²SCAN with a U missed measured ones by 0.5 eV on average, and was about as often too wide as too narrow.", "r²SCAN+U can choose the wrong magnetic order, or give one to a crystal that really has none.", "With a U, an order of the d orbitals can distort a crystal far more than it really does."], "caution": "The crystal's structure or ground state is in some doubt; see the notes after the results.", "structure": {"cell": {"a": 5.342, "b": 8.825, "c": 10.396, "beta": 91.5}, "sites": [["La", "4a", 0, 0, 0], ["Mn", "4e", 0, 0.3284, 0.25], ["Te", "4e", 0, 0.6646, 0.25], ["O", "8f", 0.1253, 0.4956, 0.3534], ["O", "8f", 0.1617, 0.1962, 0.8628], ["O", "8f", 0.1936, 0.1766, 0.3478]], "relaxed_in": "r²SCAN+U (U = 1.7 eV on Mn)", "starting_structure": "a calculated one from the Open Quantum Materials Database"}, "values": {"filled_shells": {"La 5d": {"electrons_per_atom": 1.0, "centre_eV": -4.15, "lower_mark_eV": -6.9, "upper_mark_eV": -2.3}, "La 4f": {"electrons_per_atom": 0.2, "centre_eV": -3.01, "lower_mark_eV": -5.7, "upper_mark_eV": -1.7}, "Mn 3d": {"electrons_per_atom": 4.9, "centre_eV": -3.88, "lower_mark_eV": -6.1, "upper_mark_eV": -1.2}, "Te 5s": {"electrons_per_atom": 0.7, "centre_eV": -10.26, "lower_mark_eV": -11.3, "upper_mark_eV": -9.6}, "Te 5p": {"electrons_per_atom": 1.2, "centre_eV": -6.48, "lower_mark_eV": -6.9, "upper_mark_eV": -4.7}, "O 2p": {"electrons_per_atom": 5.0, "centre_eV": -3.6, "lower_mark_eV": -6.4, "upper_mark_eV": -1.9}}, "shares_within_0.3_eV_of_the_valence_band_top_percent": {"O 2p": 54, "Mn 3d": 39, "La 5d": 2, "La 4f": 1, "Te 5p": 1, "the rest": 4}, "shares_within_0.3_eV_of_the_conduction_band_bottom_percent": {"Mn 3d": 53, "O 2p": 36, "La 5d": 3, "La 4f": 1, "Te 5p": 1, "the rest": 6}, "shares_of_the_highest_filled_state_percent": {"O 2p": 58, "Mn 3d": 37, "La 4f": 2, "the rest": 3}, "shares_of_the_lowest_empty_state_percent": {"Mn 3d": 55, "O 2p": 31, "La 5d": 3, "Te 5p": 2, "the rest": 8}, "other_spins_edge_below_the_valence_band_top_eV": 1.69, "other_spins_edge_above_the_conduction_band_bottom_eV": 1.03, "top_and_bottom_have_opposite_spins": false}, "ground_state": {"method": "r²SCAN+U", "program": "our DFT code", "energy_above_hull_meV_per_atom": 0, "magnetic_order": "ferromagnetic", "kind_of_order_is_decided_in_this_method": false}, "notes_on_the_results": {"notes": ["The remaining notes are on the crystal's structure and ground state.", "The crystal's relaxation began in space group P-31c with 18 atoms in the primitive cell, and didn't keep that symmetry.", "The magnetic order is undecided, since the lowest states are too close to rank with confidence.", "The gap depends on the order: in r²SCAN+U and on the same k-points, another state, with opposed spins and no net moment, has a gap that is 0.16 eV wider.", "The electrons with a U may settle in several states, and this is the lowest that a search found in this cell."]}, "run_times": {"this_property": ["Our DFT code, r²SCAN+U single point with density of states (18 atoms, 108 k-points, 864-point k-mesh for the density of states, spin-polarised): 80 s on 16 vCPUs (AMD EPYC)."]}}